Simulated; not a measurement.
{"step": "BHCl* → BCl* + H*", "face": "Mo(110)", "about": "Part of a network of reactions for the thermal atomic layer deposition of Mo on itself. The slab was cut from the crystal at rev-vdW-DF2's lattice (a = 3.149 Å), and is 6.7 Å thick, with its lowest 50% of atoms held. In rev-vdW-DF2's tests of this slab with Cl, CO and an adatom, a finer k-mesh than the energies' moved an energy of adsorption by up to 0.03 eV (1.5%), a wider cell (where the site was the same) by 0.02 eV (0.8%), and more held layers by 0.02 eV (0.9%), where the percentages are of those energies' mean size. ", "method": "Plane-wave PAW DFT in our DFT code. rev-vdW-DF2 made the structures and vibrations, from starts that learned potentials proposed, and r²SCAN+rVV10, optB88-vdW and RPBE are single points on those structures. optB88-vdW is close kin to rev-vdW-DF2, so their agreement shows little, and RPBE has no dispersion, so it binds large fragments too weakly. A star marks what is adsorbed. Each fragment is alone in its cell on a clean face, where a film that grows is crowded and rough. Energies are electronic, with no zero-point energy unless they say so. The slab is Mo64, with its lowest 32 atoms held, in a cell of 1.12 nm² by 22.5 Å, with a dipole correction. Its k-mesh is 2×2 shifted for structures and 3×3 for energies, which are extrapolated from a Gaussian smearing of 0.2 eV. Each energy had a search for lower electronic states. rev-vdW-DF2's also tested for a magnet, and the other methods have spin only where it found one. Wavenumbers are with the slab held still, so by the reduced mass the stretch of a bond to one of its atoms is too low, by up to about half where that atom is much the lighter. Reactants and products are each at their lowest found, and apart, from runs that aren't among those timed here. Atoms count as bonded within 1.22 times the sum of their covalent radii plus 0.1 Å, and hollows of different stacking aren't told apart.", "search": "The learned potential PET-MAD began 18 scans and 40 guesses with the bonds half made, and refined the lowest, which it also tried at 24 other places. Another learned potential climbed from 32 copies of the lowest tops. DFT tried 4 of the lowest paths, and a lower one may exist. Moves between sites and conformers are taken to be faster than the step. One calculator jumped between all these structures, which is the likely cause of any warning on its trajectory's energy.", "known_errors": ["Against 15 barriers of small molecules on Ru, Rh, Ir and NiAl, derived from measurements (three are those of functionals that match molecular beams, one of them RPBE), the mean absolute error was 0.41 eV (46% of the mean size) in rev-vdW-DF2, 0.50 (55%) in r²SCAN+rVV10, 0.35 (39%) in optB88-vdW and 0.16 (18%) in RPBE. On average rev-vdW-DF2 put the 7 from the gas 0.56 eV (77%) too low, the 5 splittings on the surface 0.29 eV (31%) too low and the 3 recombinations 0.28 eV (22%) too high. In rev-vdW-DF2, 29 differences between them of over 0.2 eV (0.87 on average) were 58% off, and 86% had the right sign. So rev-vdW-DF2 missed our pass mark (0.2 eV and 25%, with differences under 50% off and 85% right in sign). RPBE met it. Trends between faces are barely tested. No measured case had a halogen, a precursor or a large ligand, or was on Mo or a silicide.", "A random 162 steps were searched again on PET-MAD alone, about three times as hard and from another seed. In rev-vdW-DF2 its top was over 0.1 eV lower (about 14% of a typical barrier) in 24, and that much higher in 11. Only 10 of the lower ones were converged saddles that lead to the products, and those were at most 0.5 eV lower.", "As a test of the program alone, VASP made r²SCAN+rVV10 single points on the same structures for 1099 steps of smaller fragments without spin. Its barriers differed from our DFT code's by a mean 0.004 eV (0.6% of their mean size), and by at most 0.03."], "outcome": "The top is a saddle that was converged on DFT's forces, with a negative curvature along its mode. DFT relaxations from its two sides gave the structures before and after it. Those could stop at 0.05 eV/Å, so either may be a shelf and no true minimum.", "top_above_the_reactants_eV": {"rev-vdW-DF2": 0.23, "r²SCAN+rVV10": 0.23, "optB88-vdW": 0.25, "RPBE": 0.14, "range": "0.11 eV, 52% of their mean size (0.02 eV without RPBE)"}, "reaction_energy_eV": {"rev-vdW-DF2": -0.12, "r²SCAN+rVV10": -0.15, "optB88-vdW": -0.13, "RPBE": -0.21, "range": "0.09 eV, 59% of their mean size (0.03 eV without RPBE)", "signs": "agree"}, "rates": {"about": "By transition-state theory, at kT/h over the highest in free energy of the top and the two sides, with no tunnelling, diffusion or count of equivalent paths. Where two fragments meet, a constant is per site, and is to be multiplied by both coverages. The adsorbate's atoms vibrate harmonically on a rigid slab, with imaginary modes and those under 50 cm⁻¹ raised to that, which understates the entropy of what is loosely bound.", "°C": [200, 300, 400], "forward": {"rev-vdW-DF2_zero_point_change_to_the_top_eV": -0.08, "rev-vdW-DF2_prefactor_over_the_top_at_300_°C_per_s": "6.7e+12", "log10_rate_constant_per_s": {"rev-vdW-DF2": [11.1, 11.5, 11.7], "r²SCAN+rVV10": [11.2, 11.5, 11.8], "optB88-vdW": [11.0, 11.3, 11.6], "RPBE": [12.1, 12.3, 12.4], "range": [1.1, 1.0, 0.8], "range_without_RPBE": [0.2, 0.2, 0.2]}}, "backward": {"rev-vdW-DF2_zero_point_change_to_the_top_eV": -0.03, "rev-vdW-DF2_prefactor_over_the_top_at_300_°C_per_s": "6.2e+12", "log10_rate_constant_per_s": {"rev-vdW-DF2": [9.3, 9.9, 10.4], "r²SCAN+rVV10": [9.1, 9.8, 10.2], "optB88-vdW": [9.0, 9.7, 10.2], "RPBE": [9.3, 9.9, 10.4], "range": [0.3, 0.2, 0.2], "range_without_RPBE": [0.3, 0.2, 0.2]}}}, "in_rev-vdW-DF2": {"apart": {"BHCl*": "B to 4 Mo; H to 1 Mo; Cl to 1 Mo", "BCl*": "B to 4 Mo", "H*": "H to 3 Mo"}, "along_the_path": {"before": {"eV_against_the_top_on_the_structures_mesh": -0.23, "parting_B1–H2_Å": 1.28, "bonded": "B to 4 Mo; H to 1 Mo; Cl to 1 Mo"}, "top": {"eV_against_the_top_on_the_structures_mesh": 0.0, "parting_B1–H2_Å": 1.7, "bonded": "B to 4 Mo; H to 2 Mo"}, "after": {"eV_against_the_top_on_the_structures_mesh": -0.24, "parting_B1–H2_Å": 2.5, "bonded": "B to 4 Mo; H to 3 Mo"}}, "at_the_top": {"bonds_to_the_slab_Å": {"B1–Mo(s)": [2.2, 2.23, 2.58, 2.67], "H2–Mo(s)": [1.86, 2.06]}, "own_bonds_Å": {"B1–Cl3": 1.77}, "bader_charge_e": -0.81, "bader_charges_e": {"B1": 0.21, "H2": -0.34, "Cl3": -0.69}, "work_function_eV": {"clean": 4.84, "with_it": 5.06}, "d_band_centre_of_the_bonded_atoms_when_clean_eV": -0.21, "largest_move_of_a_slab_atom_Å": 0.09, "wavenumbers_cm-1": "600i 56 73 216 267 366 790 823 1440", "structure_Å": "B1 0.00 0.00 1.52; H2 -0.30 1.67 1.38; Cl3 -0.10 -0.27 3.27; Mo(s) -1.85 1.28 0.07; Mo(s) -0.98 -1.32 0.01; Mo(s) 0.92 1.31 0.01; Mo(s) 1.74 -1.25 0.07"}}, "run_times": ["a search for a fragment's poses with the learned potential PET-MAD (67 atoms): 134 s on 16 vCPUs (AMD EPYC).", "a search for a step's saddles with the learned potential PET-MAD (67 atoms): 307 s on 16 vCPUs (AMD EPYC).", "rev-vdW-DF2 search for a saddle and its ends in our DFT code, with the learned potential PET-MAD choosing the steps, 2 runs (67 atoms): 632 to 939 s each on 16 vCPUs (AMD EPYC).", "rev-vdW-DF2 relaxation of a slab in our DFT code (64 atoms): 29 s on 16 vCPUs (AMD EPYC).", "rev-vdW-DF2 single point on a slab in our DFT code, with a search for lower electronic states, 3 runs (64 to 67 atoms): 19 to 362 s each on 16 vCPUs (AMD EPYC).", "r²SCAN+rVV10 single point on a slab in our DFT code, with a search for lower electronic states, 2 runs (64 to 67 atoms): 123 to 223 s each on 16 vCPUs (AMD EPYC).", "optB88-vdW single point on a slab in our DFT code, with a search for lower electronic states, 2 runs (64 to 67 atoms): 37 to 73 s each on 16 vCPUs (AMD EPYC).", "RPBE single point on a slab in our DFT code, with a search for lower electronic states, 2 runs (64 to 67 atoms): 32 to 64 s each on 16 vCPUs (AMD EPYC).", "searches for saddles and their ends with a learned potential, and not DFT (67 atoms): 18 s on one shared H100.", "rev-vdW-DF2 force constants of an adsorbate by finite differences in our DFT code (67 atoms): 305 s on 16 vCPUs (AMD EPYC)."]}